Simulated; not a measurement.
{"formula": "NbVO4", "space_group": "I4_1md", "property": "core-level shift in X-ray photoemission", "of": {"line": "V 2p", "reference": "vanadium, in space group 229"}, "method": {"name": "r²SCAN without a U or spin–orbit coupling, with a core electron lifted to the lowest empty level on one atom in a supercell of 48 atoms, and the valence electrons relaxed (ΔSCF). Our own script subtracts the reference crystal's result", "program": "VASP 6.6.1, with our DFT code and pydefect 0.10.1 for a charged supercell's images", "known_error": "Our only tests on magnets were ten lines of Fe, Co, Ni, NiO, Co₃Sn₂S₂, CuBi₂O₄ and VN (to which r²SCAN gives moments), of which divalent Cu's lay 1.9 eV below the measured one with the electron lifted as here, and the others from 0.7 below to 0.4 above, while in ionic oxides without moments most lines were about 1 eV too high."}, "notes": ["Counted from the valence band's top, as the known error's measurements of such crystals are too, a shift tells as much of that top as of the atom's charge. Counted from the Fermi level, as most spectra are, the line would lie higher by up to that top's real distance from the conduction band. The top is r²SCAN's, whose error differs between kinds of state, so a small shift between two crystals with unlike tops may be the functional's.", "A positive shift is a higher binding energy than the reference's. The initial-state part is from the level's depth in the ground state, and the screening part is positive where the hole is screened less well than in the reference. Satellites, vibrations and surfaces are left out.", "The reference was calculated at its measured structure.", "The remaining notes are on the crystal's structure and ground state.", "In our tests on oxides, the gap in r²SCAN with a U missed measured ones by 0.5 eV on average, and was about as often too wide as too narrow.", "r²SCAN+U can choose the wrong magnetic order, or give one to a crystal that really has none."], "caution": "The crystal's structure or ground state is in some doubt; see the notes after the results.", "structure": {"cell": {"a": 6.623, "c": 6.068}, "sites": [["Nb", "4a", 0, 0, 0], ["V", "4a", 0, 0, 0.4876], ["O", "8b", 0, 0.2984, 0.4788], ["O", "8b", 0, 0.302, 0.99]], "relaxed_in": "r²SCAN+U (U = 1 eV on V)", "starting_structure": "a guess, made by putting other elements into another crystal's structure, and relaxing or resizing it with learned potentials"}, "values": {"binding_energy_from_the_valence_band_top_eV": 512.34, "binding_energy_shift_eV": null, "initial_state_part_eV": null, "screening_part_eV": -0.29, "counted_from": "the valence band's top", "reference_counted_from": "the Fermi level"}, "ground_state": {"method": "r²SCAN+U", "program": "our DFT code", "energy_above_hull_meV_per_atom": 5, "magnetic_order": "ferromagnetic"}, "notes_on_the_results": {"notes": ["The spins were started in the crystal's ferromagnetic order, but without its U. The reference, vanadium, is calculated with no moments allowed, so any shift includes what the moments themselves do. Any shift or part of it that depends much on that choice is left out. The binding energy depends on it by as many eV as the shift does. The calculated moment on V, if it is real, would split the line into a multiplet. That is left out, since the level is averaged over both spins, so a spectrum's tallest peak may lie elsewhere. The hole changes its atom's valence moment from 1.5 to 2.5 μB. A real line then has satellites, and this is the energy of its best screened part.", "In r²SCAN, whose gaps are usually too narrow, the hole pulls an empty level down to the valence band, and electrons fall into it. That makes the energy less sure than usual. With the core electron taken out, the supercell's charge then spreads through that band, and a point charge's correction for its periodic images doesn't apply. So the energy is a neutral supercell's, in which the core electron stays, and which has no such correction. That stands for photoemission with the lowered level filled, since taking an electron from the valence band's top, far from the hole, costs nothing on this scale. If a real hole pulls such a level down too, its line has satellites, and this is the energy of its best screened part.", "The level's depth is from the crystal's own cell, and the screening part from two runs of the supercell with the same settings, with the hole and without. There the hole's atom is a species of its own, and the others may have softer PAW files. The neutral supercell was run beside a charged one, and is taken since its energy is lower than that one's with the correction. Its valence band's top is placed by a further run of the crystal's own cell, with the other atoms' PAW files.", "The remaining notes are on the crystal's structure and ground state.", "The crystal lies 5 meV per atom above another structure of this formula, one from OQMD in space group C2/m."]}, "run_times": {"this_property": ["Our DFT code, PBEsol+U DFPT permittivity and Born charges with their ground state (12 atoms, 256 k-points, 256-point k-mesh for the field's response in a reduced basis, spin-polarised): 1.7 min on 16 vCPUs (AMD EPYC).", "pydefect, image-charge correction: 2 s on 4 vCPUs (Intel Xeon).", "Its runs, timed or not, include those on its reference."]}}